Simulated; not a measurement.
{"formula": "Ag2HgGeSe3S", "space_group": "Cm", "property": "lattice thermal conductivity", "of": {"temperature_K": 300}, "method": {"name": "harmonic phonons by finite displacements in r²SCAN+rVV10", "program": "Our DFT code for the forces and phonopy 4.13 for the interpolation, with our own scripts for the force constants and sums", "known_error": "In our tests of r²SCAN, 11 of 136 crystals with a measured structure had an imaginary mode, and in 7 crystals whose lowest mode was at 20i to 73i cm⁻¹, VASP's lay within 9 cm⁻¹ of it."}, "notes": ["Wavevectors q are in the reciprocal axes of the conventional cell.", "The values leave out spin–orbit coupling.", "The remaining notes are on the crystal's structure and ground state.", "r²SCAN+rVV10 puts Cu's and Ag's filled d levels too high, so such a compound's gap is typically 0.6 to 1.1 eV too narrow, and can close."], "caution": "Some of these results are doubtful; see the notes after them.", "values": {"conductivity_W_per_m_K": null}, "structure": {"cell": {"a": 8.222, "b": 8.218, "c": 7.162, "beta": 124.41}, "sites": [["Ag", "4b", 0, 0.2248, 0], ["Hg", "2a", 0.5645, 0, 0.491], ["Ge", "2a", 1.0341, 0, 0.4804], ["Se", "2a", 0.6822, 0, 0.2178], ["Se", "4b", 0.1244, 0.2282, 0.7251], ["S", "2a", 0.1595, 0, 0.2761]], "relaxed_in": "r²SCAN+rVV10", "starting_structure": "a calculated one from the Open Quantum Materials Database"}, "ground_state": {"method": "r²SCAN+rVV10", "program": "our DFT code", "energy_above_hull_meV_per_atom": 24, "magnetic_order": "none"}, "notes_on_the_results": {"notes": ["No conductivity was calculated, since the Boltzmann equation needs every phonon to be real.", "There are imaginary modes at 2 of the 6 wavevectors that were calculated. The lowest calculated mode is 12i cm⁻¹ at q = (0, 0, 1/2). It has 75% of its kinetic energy on Ag and 24% on Se. Ag moves furthest. So the crystal would probably distort at 0 K, unless zero-point motion prevents it. Heat can make such a structure stable, which harmonic phonons can't show.", "The remaining notes are on the crystal's structure and ground state.", "The crystal's relaxation moved far from the starting structure."]}, "run_times": {"this_property": ["Our DFT code, r²SCAN+rVV10 single point, 121 runs: from 16 s (8 atoms, 256 k-points) to 64 s (16 atoms, 128 k-points) on 16 vCPUs (AMD EPYC), summing to 71 min.", "phonopy, phonon spectrum and thermal properties from given force constants (8 atoms): 2 s on 4 vCPUs (AMD EPYC).", "phonopy, phonon density of states from given force constants (8 atoms): 2 s on 4 vCPUs (AMD EPYC).", "Together these used 19 vCPU-hours."]}}